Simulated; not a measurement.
{"formula": "Ag2BiS3", "space_group": "P-1", "property": "Bader charges", "method": {"name": "r²SCAN, with Bader's analysis of the density", "program": "our DFT code", "known_error": "In our tests on over 100 crystals, our DFT code's and VASP's mean charges of an element differed by 0.01 e in the median, and by about 0.3 e at most, in perchlorates, where our DFT code's match a calculation with all the electrons."}, "notes": ["A Bader charge is not an oxidation state: in a salt it's usually smaller, and in an alloy it also counts how the atoms share the space.", "Our own script averages the atoms' charges, and gives any maximum of the density on a bond between two like atoms of a non-metal or metalloid to those atoms.", "Electrons between the atoms, as in an electride, count as an atom's unless the density has a maximum there.", "The values leave out spin–orbit coupling."], "structure": {"cell": {"a": 6.635, "b": 6.851, "c": 6.779, "alpha": 60.54, "beta": 71.96, "gamma": 82.07}, "sites": [["Ag", "1a", 0, 0, 0], ["Ag", "1f", 0.5, 0, 0.5], ["Ag", "2i", -0.0081, 0.6558, 0.678], ["Bi", "2i", 0.4965, 0.6648, 0.1721], ["S", "2i", 0.2326, 0.0451, 0.2228], ["S", "2i", 0.2012, 0.3297, 0.6234], ["S", "2i", 0.2864, 0.6823, 0.8594]], "relaxed_in": "r²SCAN", "starting_structure": "a calculated one from the Alexandria database"}, "values": {"mean_charges_e": {"Ag": 0.52, "Bi": 1.31, "S": -0.78}, "mean_basin_volumes_Å3": {"Ag": 18.4, "Bi": 21.8, "S": 23.0}}, "ground_state": {"method": "r²SCAN", "program": "our DFT code", "energy_above_hull_meV_per_atom": 43, "magnetic_order": "none"}, "run_times": {"this_property": ["Our DFT code, r²SCAN single point with Bader charges (12 atoms, 392 k-points): 24 s on 16 vCPUs (AMD EPYC)."]}}